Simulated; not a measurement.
{"film": "amorphous HfSiO₄", "guest": "V", "method": "Plane-wave PAW DFT in our DFT code, at Γ, in fixed periodic cells with one added atom of the guest. Many starts were proposed by a learned potential, and r²SCAN found every structure here, with a cutoff of 330 eV, coarse grids and a held total spin. Energies are single points at those structures, with a free spin and the program's search for lower electronic states, in r²SCAN, r²SCAN+rVV10 and PBEsol at 570 eV, and in HSE06 and DD-PBE0 at 510 eV. (The cutoffs are smooth, and the program's warnings quote their upper ends, 10% higher.) Another method may prefer another site, spin or path than r²SCAN's. DD-PBE0 is PBE0 with 1/ε∞ of exact exchange, here 0.33. A full shell with a wide gap was tested for a magnetic state only in r²SCAN. There is no spin–orbit coupling, and no thermal or zero-point term. A cell's highest filled and lowest empty Kohn–Sham levels are given where they lie at the guest, shifted for its images, which can put them outside the gap.", "cells": "The film is modelled by 6 periodic cells, with no surface, which were chosen from 8 for a low energy, a wide gap and few dangling bonds. First the learned potential PET-MAD-S 1.6 quenched them from the melt at a median rate of about 70 K/ps, with springs to keep hot anions from pairing. r²SCAN, in an earlier build of our DFT code, then aged each by keeping whichever of over 100 local disturbances lowered it, and r²SCAN+rVV10 relaxed it to zero stress. This record uses 3 of them.", "check_against_measurements": "We found no measured energy of solution or charge level to check these against. Ten ions' bonds in silica, two silicate glasses and As₂Se₃ were a mean of 3.7% from those in X-ray absorption, and mostly too long, which missed our mark of 3%. The measured ions have compensating charges nearby, which these lack, and six are in a glass of another composition.", "known_errors": "Cells scatter by a median 0.14 eV, and in 10 trials another seed's first search moved the stablest energy by a mean of 0.15 eV (each about 6% of a typical one), and at worst by 0.65 eV. In cells four times as large, 9 energies at charge +1 moved by a mean of 0.02 eV (about 1%), 16 at +2 by 0.10 eV (2%), and 10 at higher charges by 0.25 eV (5%), and at worst by 0.53 eV. About a tenth of charged sites have a potential that is centred away from the guest, and can be further off. VASP's r²SCAN, at the same structures, differed from 21 energies of solution by a mean of 0.04 eV (1.5%). A search twice as hard found a site over 0.1 eV lower for 16 of 81 charges, and ended that much higher for 3. Real films have rarer and deeper sites, and other defects, than a few small cells do, and their density may differ.", "film_alone": {"atoms_in_a_cell": {"Hf": 18, "O": 72, "Si": 18}, "density_g_per_cm3": 5.52, "r²SCAN_permittivity_at_Γ_as_a_median_of_three_cells": {"static": 8.7, "optical": 3.03}, "gap_at_Γ_eV": {"r²SCAN": 4.81, "r²SCAN+rVV10": 4.77, "PBEsol": 4.25, "HSE06": 5.96, "DD-PBE0": 7.52}}, "definitions": "An energy of solution is that of moving one atom from its own crystal (bcc V, relaxed in each semilocal method on a dense mesh), or from the vacuum, to the lowest site found in a cell. Any electrons go to or from the middle of that method's gap. A real contact sets another Fermi level, and each eV higher adds the charge × 1 eV, so a negative energy needn't mean that the metal dissolves. A charge is the whole cell's, and needn't be the guest's oxidation state. Its images are corrected by Kumagai and Oba's scheme. Charges from 0 to +4 were tried. A learned potential relaxed over 100 starts in a cell, in its voids and its bonds, and at each charge r²SCAN relaxed the lowest few and some others. In cell 1 r²SCAN also started from low sites found there for Zr, Ir and Ti. In cell 2 r²SCAN also started from low sites found there for Al, Pt and Au. In cell 3 r²SCAN also started from low sites found there for Ge, Mg and Sb. The guest replaces no atom, so a slow reaction with the film could end lower. A charge has values only if r²SCAN leaves no loose electron, hole or spin in the film in at least half of the cells, though the film's own bonds may take up or give a pair of electrons. A level under 0 or over the gap lies in a band. Two of the film's atoms count as bonded up to 0.33 Å over their covalent radii's sum, unless both are Si, Ge, B or P and they share two or more N, O or C neighbours. A bond is listed as broken or made only if their distance also changes by over 0.5 Å, and a metal's contacts with metals, Si or Ge aren't listed.", "stablest_charge_at_mid-gap": {"r²SCAN": "+2", "r²SCAN+rVV10": "+2", "PBEsol": "+3", "HSE06": "+2", "DD-PBE0": "+2"}, "references'_moments_μB": {"the_free_atom": 5.0}, "mean_charge_levels_over_the_valence_edge_eV": {"r²SCAN": {"+4/+3": 1.04, "+3/+2": 2.17, "+2/+1": 3.59, "+1/0": 3.71}, "r²SCAN+rVV10": {"+4/+3": 1.03, "+3/+2": 2.17, "+2/+1": 3.58, "+1/0": 3.68}, "PBEsol": {"+4/+3": 1.23, "+3/+2": 2.34, "+2/+1": 2.99, "+1/0": 3.37}, "HSE06": {"+4/+3": 1.49, "+3/+2": 2.91, "+2/0": 4.45}, "DD-PBE0": {"+4/+3": 2.11, "+3/+2": 3.72, "+2/0": 5.38}}, "methods_agree_on": {"the_stablest_charge": false, "the_sign_from_its_crystal": false, "the_sign_from_the_free_atom": true}, "by_charge": {"0": {"mean_from_its_crystal_eV": {"r²SCAN": 1.47, "r²SCAN+rVV10": 1.36, "PBEsol": 2.48}, "mean_from_the_free_atom_eV": {"r²SCAN": -3.18, "r²SCAN+rVV10": -3.55, "PBEsol": -3.5, "HSE06": -2.82, "DD-PBE0": -2.84}, "r²SCAN_lowest_sites": {"cell 1": {"film's_bonds_changed": {"broken": {"Hf–O": 3, "Si–O": 2}, "made": {"Hf–O": 2, "Si–O": 1}}, "guest's_Bader_charge_e": 1.53, "cell's_moment_μB": 3.0, "guest's_Hirshfeld_moment_μB": 2.63, "highest_filled_level": {"over_the_film's_valence_edge_eV": 2.98, "share_on_the_guest": 0.8}}, "cell 2": {"from_its_crystal_eV": 1.71, "film's_bonds_changed": {"broken": {"Hf–O": 4}, "made": {"Hf–O": 2}}, "neighbours_Å": "O 2.08, O 2.11, O 2.24, O 2.49, Hf 2.79", "guest's_Bader_charge_e": 1.01, "cell's_moment_μB": 3.0, "guest's_Hirshfeld_moment_μB": 2.73, "highest_filled_level": {"over_the_film's_valence_edge_eV": 2.87, "share_on_the_guest": 0.28}, "lowest_empty_level": {"over_the_film's_valence_edge_eV": 4.43, "share_on_the_guest": 0.82}}, "cell 3": {"film's_bonds_changed": {"broken": {"Hf–O": 1, "Si–O": 1}, "made": {"Hf–O": 1}}, "neighbours_Å": "O 2.04, O 2.11, O 2.20, O 2.22, O 2.23", "guest's_Bader_charge_e": 1.53, "cell's_moment_μB": 3.0, "guest's_Hirshfeld_moment_μB": 2.66, "highest_filled_level": {"over_the_film's_valence_edge_eV": 2.98, "share_on_the_guest": 0.84}}}}, "+1": {"mean_from_its_crystal_eV": {"r²SCAN": 0.17, "r²SCAN+rVV10": 0.07, "PBEsol": 1.23}, "mean_from_the_free_atom_eV": {"r²SCAN": -4.48, "r²SCAN+rVV10": -4.84, "PBEsol": -4.75, "HSE06": -4.23, "DD-PBE0": -4.3}, "r²SCAN_lowest_sites": {"cell 1": {"charge_correction_in_that_eV": 0.19, "film's_bonds_changed": {"broken": {"Hf–O": 5, "Si–O": 2}, "made": {"Hf–O": 4}}, "neighbours_Å": "O 1.89, O 1.90, O 2.24, O 2.33, Si 2.42", "guest's_Bader_charge_e": 1.66, "cell's_moment_μB": 2.0, "guest's_Hirshfeld_moment_μB": 1.82, "highest_filled_level": {"over_the_film's_valence_edge_eV": 2.29, "share_on_the_guest": 0.8}, "lowest_empty_level": {"over_the_film's_valence_edge_eV": 3.62, "share_on_the_guest": 0.81}}, "cell 2": {"from_its_crystal_eV": 0.33, "charge_correction_in_that_eV": 0.24, "film's_bonds_changed": {"broken": {"Hf–O": 1}}, "neighbours_Å": "O 2.15, O 2.21, O 2.26, O 2.31", "guest's_Bader_charge_e": 1.07, "cell's_moment_μB": 4.0, "guest's_Hirshfeld_moment_μB": 3.29, "highest_filled_level": {"over_the_film's_valence_edge_eV": 3.12, "share_on_the_guest": 0.88}}, "cell 3": {"charge_correction_in_that_eV": 0.23, "film's_bonds_changed": {"broken": {"Hf–O": 1}, "made": {"Hf–O": 1}}, "neighbours_Å": "O 2.10, O 2.11, O 2.13", "guest's_Bader_charge_e": 1.05, "cell's_moment_μB": 4.0, "guest's_Hirshfeld_moment_μB": 3.33, "highest_filled_level": {"over_the_film's_valence_edge_eV": 3.25, "share_on_the_guest": 0.85}}}}, "+3": {"mean_from_its_crystal_eV": {"r²SCAN": -0.78, "r²SCAN+rVV10": -0.91, "PBEsol": 0.14}, "mean_from_the_free_atom_eV": {"r²SCAN": -5.43, "r²SCAN+rVV10": -5.82, "PBEsol": -5.84, "HSE06": -5.68, "DD-PBE0": -6.03}, "r²SCAN_lowest_sites": {"cell 1": {"charge_correction_in_that_eV": 1.29, "film's_bonds_changed": {"broken": {"Hf–O": 4}, "made": {"Hf–O": 5}}, "guest's_Bader_charge_e": 1.88, "cell's_moment_μB": 2.0, "guest's_Hirshfeld_moment_μB": 1.77, "highest_filled_level": {"over_the_film's_valence_edge_eV": 0.85, "share_on_the_guest": 0.76}, "lowest_empty_level": {"over_the_film's_valence_edge_eV": 2.41, "share_on_the_guest": 0.73}}, "cell 2": {"from_its_crystal_eV": -0.61, "charge_correction_in_that_eV": 1.1, "film's_bonds_changed": {"broken": {"Hf–O": 6, "Si–O": 4}, "made": {"Hf–O": 7, "Si–O": 4}}, "guest's_Bader_charge_e": 1.96, "cell's_moment_μB": 2.0, "guest's_Hirshfeld_moment_μB": 1.78, "highest_filled_level": {"over_the_film's_valence_edge_eV": 1.26, "share_on_the_guest": 0.74}, "lowest_empty_level": {"over_the_film's_valence_edge_eV": 3.17, "share_on_the_guest": 0.67}}, "cell 3": {"charge_correction_in_that_eV": 1.8, "film's_bonds_changed": {"made": {"Hf–O": 1}}, "neighbours_Å": "O 1.93, O 1.97, O 1.99, O 2.10, O 2.21", "guest's_Bader_charge_e": 1.95, "cell's_moment_μB": 2.0, "guest's_Hirshfeld_moment_μB": 1.83, "highest_filled_level": {"over_the_film's_valence_edge_eV": 0.11, "share_on_the_guest": 0.78}, "lowest_empty_level": {"over_the_film's_valence_edge_eV": 1.39, "share_on_the_guest": 0.81}}}}}, "doubts": ["The cells are too small for a higher charge, which may be stabler.", "Some of these results are doubtful; see the notes after them."], "notes_on_the_results": {"doubts": ["At charge +1 in cell 1, the charge may only just stay at the guest, as it didn't in the search's first look, which can have been at another site."]}, "run_times": ["the guest's starting places, by geometry alone, 3 runs: 5 to 6 s each on 4 vCPUs (AMD EPYC 9755).", "relaxations with a learned potential, and not DFT, 30 runs (109 atoms): 3 to 14 s each on one shared H100.", "relaxations at each charge, in r²SCAN at the searches' cutoff, in our DFT code, 3 runs (109 atoms): 226 to 353 s each on one H100.", "relaxations at each charge, in r²SCAN at the searches' cutoff, in our DFT code, 15 runs (109 atoms): 875 to 4,488 s each on 4 vCPUs (AMD EPYC, AMD EPYC 9755).", "relaxations of the film with the guest taken out, in r²SCAN at the searches' cutoff, in our DFT code, 6 runs (108 atoms): 226 to 1,200 s each on 4 vCPUs (AMD EPYC 9755).", "single points in r²SCAN, with the search for lower states, in our DFT code, 5 runs (108 atoms): 87 to 358 s each on 8 vCPUs (AMD EPYC 9755).", "single points in r²SCAN, then r²SCAN+rVV10, then PBEsol, with the search for lower states, in our DFT code, 18 runs (108 to 109 atoms): 161 to 492 s each on 8 vCPUs (AMD EPYC, AMD EPYC 9755).", "single points in HSE06, then DD-PBE0, with the search for lower states, in our DFT code, 3 runs (108 atoms): 18 to 23 s each on one H200.", "single points in HSE06, then DD-PBE0, with the search for lower states, in our DFT code, 15 runs (109 atoms): 35 to 61 s each on one H100.", "the free atom in r²SCAN, in our DFT code (1 atoms): 92 s on 8 vCPUs (AMD EPYC).", "the free atom in r²SCAN+rVV10, in our DFT code (1 atoms): 97 s on 8 vCPUs (AMD EPYC).", "the free atom in PBEsol, in our DFT code (1 atoms): 85 s on 8 vCPUs (AMD EPYC).", "the free atom in HSE06, in our DFT code (1 atoms): 114 s on 8 vCPUs (AMD EPYC).", "the free atom in DD-PBE0, in our DFT code (1 atoms): 249 s on 8 vCPUs (AMD EPYC 9755).", "the guest's own crystal, relaxed in r²SCAN, in our DFT code (1 atoms): 15 s on 8 vCPUs (AMD EPYC).", "the guest's own crystal, relaxed in r²SCAN+rVV10, in our DFT code (1 atoms): 14 s on 8 vCPUs (AMD EPYC).", "the guest's own crystal, relaxed in PBEsol, in our DFT code (1 atoms): 9 s on 8 vCPUs (AMD EPYC)."]}